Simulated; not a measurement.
{"formula": "V2NiSi", "space_group": "P4/mmm", "property": "magnetic ground state among collinear orders", "method": {"name": "r²SCAN", "program": "dft", "known_error": "On metals of V to Ni other than oxides and halides in our tests, it told rightly whether a magnet has a net moment or is an antiferromagnet in 82 of 96, made strong magnets' net moments 14% too large on average, and gave moments to 13 of 22 that have no magnetic order. Its competing phases and elements may have used any of our builds. Put on one zero, their energies agreed within 0.13 meV per atom in nine of ten, but about one magnetic run in fifty ended in another state."}, "notes": ["The moments are spins alone, and a site's is that within a sphere whose radius is about 0.4 of its atom's shortest bond.", "Plain r²SCAN's moments in the antiferromagnetic metals that we tested were about right where the measured ones are large, but 1 to 2 μB too high where those are about 2 μB or less. Plain r²SCAN also gives moments, small or large, to many metals that have no magnetic order."], "caution": "Some of these results are doubtful; see the notes after them.", "values": {"magnetic_order": "antiferromagnetic", "kind_of_order_is_decided_in_this_method": true, "net_moment_μB_per_formula_unit": 0.0, "site_moments_μB": {"V": [0.94, -0.94]}, "list_of_orders": [{"order": "spins opposed in all of the V–V pairs at 2.47 Å and half at 3.95 Å", "energy_meV_per_magnetic_atom": -16.9}, {"order": "the ground state's order (spins opposed in all of the V–V pairs at 2.47 Å and all at 3.95 Å)", "energy_meV_per_magnetic_atom": -16.0}, {"order": "spins opposed in all of the V–V pairs at 2.47 Å and none at 3.95 Å", "energy_meV_per_magnetic_atom": -15.4}, {"order": "no moments", "energy_meV_per_magnetic_atom": 0}]}, "structure": {"cell": {"a": 3.491, "c": 3.997}, "sites": [["V", "2e", 0, 0.5, 0.5], ["Ni", "1a", 0, 0, 0], ["Si", "1c", 0.5, 0.5, 0]], "relaxed_in": "r²SCAN", "starting_structure": "a calculated one from the Alexandria database"}, "ground_state": {"method": "r²SCAN", "program": "dft", "energy_above_hull_meV_per_atom": 51}, "notes_on_the_results": {"notes": ["By their coarse meshes of k-points, the list's energies can be several meV off.", "In a separate calculation of its elastic constants at 0 K, a strain lowered the structure's energy, so it came out mechanically unstable. These values are for it undistorted.", "Spins are opposed in all of the V–V pairs at 2.47 Å and in none at 3.49 Å.", "This is the lowest state found from nine collinear starts. The list's distances and energies, per V, are from rougher runs with fewer k-points, on the structure relaxed from parallel spins. With the two compared states relaxed and with the full k-points, this state lies 26 meV per V below the state without moments. The order that is lowest in the list ends 1.5 meV per V above this one."]}}